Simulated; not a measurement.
{"formula": "BiSbO4", "space_group": "C2/c", "property": "the optical frequencies, with the atoms that move in each", "method": {"name": "lattice dynamics at Γ, starting from the crystal as relaxed in AM05", "program": "VASP 6.6.1", "run_in": "AM05", "as_run": ["VASP calculated the vibrations at Γ from displacements in AM05, for the relaxed crystal."], "in_general": "The harmonic frequencies at the zone centre of the primitive cell are calculated in the ground state's own method and magnetic order, for a metal or an insulator. They leave out the longitudinal shift, anharmonicity and the rest of the zone, so they can't show that a crystal is stable. Against 15 or more crystals' measurements, r²SCAN's and HSE06's highest frequency was typically 2 or 3% off, more if soft. Our DFT code gives the force constants, or VASP the forces on displaced atoms, from which our own scripts take them. The scripts impose the crystal's symmetry and the acoustic sum rule, and find the modes."}, "notes": ["VASP calculated the vibrations at Γ from displacements in AM05, for the relaxed crystal."], "structure": {"cell": {"a": 12.033, "b": 4.931, "c": 5.554, "beta": 104.47}, "sites": [["Bi", "4e", 0, 0.2393, 0.25], ["Sb", "4c", 0.25, 0.25, 0], ["O", "8f", 0.096, 0.0907, 0.9623], ["O", "8f", 0.1853, 0.468, 0.6893]], "relaxed_in": "AM05", "starting_structure": "a measured one from the Crystallography Open Database"}, "values": {"lowest_optical_vibration_at_Γ_in_cm⁻¹": 56, "highest_vibration_at_Γ_without_the_longitudinal_shift_in_cm⁻¹": 736}, "notes_on_the_results": {"notes": ["Optical vibrations at Γ in cm⁻¹, each with the element that has the largest share of its kinetic energy: 56 (99% Bi), 74 (44% Bi), 115 (46% Sb), 128 (82% O), 135 (98% Bi), 144 (79% Bi), 152 (44% O), 189 (67% O), 199 (79% Sb), 206 (98% O), 224 (98% O), 242 (78% O), 246 (82% O), 260 (76% Sb), 267 (74% Sb), 311 (84% O), 316 (99% O), 364 (91% O), 375 (86% O), 377 (99% O), 385 (100% O), 402 (55% O), 433 (100% O), 451 (100% O), 495 (92% O), 548 (100% O), 581 (100% O), 592 (95% O), 603 (93% O), 635 (95% O), 671 (96% O), 699 (100% O), 736 (100% O). In a polar crystal these are the transverse frequencies.", "Each element's frequency in cm⁻¹, if one of its atoms moved in every primitive cell, all in step, with the other atoms held, as a root mean square over sites and directions: Bi 120, Sb 255 and O 449. The root mean square of all the frequencies at Γ, with the three acoustic ones as zero, is 384 cm⁻¹."]}, "run_times": {"this_calculation": ["VASP, AM05 forces in one displaced cell for Γ phonons, 18 runs (12 atoms, 100 k-points): 98 s to 3.4 min each on 16 vCPUs, summing to 37 min."]}}